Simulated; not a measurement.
{"formula": "FeV2O4", "space_group": "Fd-3m", "property": "relaxed structure and ground state", "method": {"name": "PBE+D3", "program": "dft", "in_general": "The crystal is relaxed with density functional theory in a plane-wave PAW code, using PBE+D3, with spin. That is PBE, a GGA functional, with the D3(BJ) correction for dispersion forces. DFT starts from a learned potential's guess (PET-MAD or PET-OMat) where that lies near the starting structure, and from the starting structure too where the guess goes far. A few collinear magnetic orders are tried wherever a moment survives, and the relaxation keeps the starting symmetry unless such an order lowers it. All this is at 0 K, for perfectly ordered crystals, without zero-point energy, spin–orbit coupling or a Hubbard U.", "caveats": ["The ground state's runs didn't search the filling of the open d or f shell, so a state of lower energy, perhaps with a gap, may have been missed."]}, "caution": "Some of these results are doubtful; see the notes after them.", "structure": {"origin_choice": 2, "cell": {"a": 8.345}, "sites": [["Fe", "8a", 0.125, 0.125, 0.125], ["V", "16d", 0.5, 0.5, 0.5], ["O", "32e", 0.2585, 0.2585, 0.2585]], "relaxed_in": "PBE+D3", "starting_structure": "a measured one from the Crystallography Open Database", "before_relaxation": {"space_group": "Fd-3m", "origin_choice": 2, "cell": {"a": 8.453}, "sites": [["Fe", "8a", 0.125, 0.125, 0.125], ["V", "16d", 0.5, 0.5, 0.5], ["O", "32e", 0.261, 0.261, 0.261]]}}, "values": {"volume_Å3_per_atom": 10.38, "density_g_per_cm3": 5.07, "formation_energy_eV_per_atom": -1.931, "band_gap_eV": 0.0, "magnetic_order": "ferrimagnetic", "net_spin_moment_μB_per_formula_unit": 0.0, "largest_atomic_spin_moment_μB": 3.07}, "measured": ["Measured at an unlisted temperature: a = 8.453 Å (Reuter et al., Zeitschrift für anorganische und allgemeine Chemie, 1969; COD 9012329). The relaxed volume is 3.8% smaller. In the measured cell, the relaxed fractional coordinates put every atom within 0.04 Å of its measured place."], "notes_on_the_results": {"notes": ["Relaxed FeV₂O₄: space group Fd-3m, 14 atoms in the primitive cell, 10.38 Å³ per atom, 5.07 g/cm³", "Neighbours: Fe has 4 O at 1.93 Å [FeO₄ tetrahedron]. V has 6 O at 2.02 Å [VO₆ octahedron, angles 86 to 94°]. O has 1 Fe at 1.93 Å and 3 V at 2.02 Å. The shortest V–V distance is 2.95 Å, Fe–V 3.46 Å and Fe–Fe 3.61 Å.", "Formation energy: −1.931 eV per atom, from ferromagnetic bcc Fe (space group Im-3m), bcc V (space group Im-3m) and O₂ molecules.", "D3's coefficients for Fe aren't steady in this crystal. As its lengths go from 85% to 102%, their change moves D3's energy by 55 meV per atom, by the program s-dftd3. In our tests of HSE06+D3, crystals in which it moved by over 8 meV per atom typically came out 2% larger in volume than in r²SCAN+rVV10, and others 3% smaller. So this cell and its energy may be false.", "Magnetism: ferrimagnetic, with no net moment. Spins are parallel out to 2.95 Å, and opposed in all of the Fe–V pairs at 3.46 Å and in none of the Fe–Fe pairs at 3.61 Å. The moments within atomic spheres, whose radii are about 0.4 of each atom's shortest bond and so grow with it, are Fe 3.07, V −1.46, O 0.07 μB.", "This is the lowest state found from 20 collinear starts. On the structure relaxed from parallel spins, rougher runs with fewer k-points give the states these energies in meV per Fe or V atom, by the share of pairs that are opposed: this order (none of V–V at 2.96 Å, all of Fe–V at 3.47 Å and none of Fe–Fe at 3.63 Å), −189; half of V–V at 2.96 Å, 3/4 of Fe–V at 3.47 Å and none of Fe–Fe at 3.63 Å, −168; 2/3 of V–V at 2.96 Å, half of Fe–V at 3.47 Å and all of Fe–Fe at 3.63 Å, −149; parallel, 0. With each relaxed and with the full k-points, this state lies 195 meV per Fe or V atom below parallel spins. The list leaves out further states, from −139 up.", "Band gap (PBE+D3): none, so it is a metal. The density of states at the Fermi level, averaged over about 0.1 eV, is 0.95 per eV per atom. Its spin polarisation is 99%, in favour of the spin of the negative moments. It is a half-metal: the spin of the positive moments has a gap of 1.53 eV, with the Fermi level 1.45 eV above the gap's lower edge."], "on_the_method": {"caveats": ["D3's coefficients for Fe aren't steady in this crystal. As its lengths go from 85% to 102%, their change moves D3's energy by 55 meV per atom, by the program s-dftd3. In our tests of HSE06+D3, crystals in which it moved by over 8 meV per atom typically came out 2% larger in volume than in r²SCAN+rVV10, and others 3% smaller. So this cell and its energy may be false.", "D3's coefficients change steeply with this crystal's size, which may have given it a false cell, energy, modulus or magnetic order."]}}, "run_times": {"this_calculation": ["PBE+D3 single point, 28 runs: from 5 s (14 atoms, 4×4×4 k-mesh, spin-polarised) to 33 s (28 atoms, 64 k-points, spin-polarised, light settings) on 4 vCPUs, summing to 5.5 min.", "PBE+D3 single point, 3 runs (spin-polarised): from 8 s (28 atoms, 64 k-points, light settings) to 51 s (14 atoms, 600 k-points) on 16 vCPUs, summing to 68 s.", "PBE+D3 relaxation (14 atoms, 6×6×6 k-mesh, spin-polarised, 5 steps): 12 s on 4 vCPUs (AMD EPYC).", "PBE+D3 relaxation, 3 runs (14 atoms, 7×7×7 k-mesh, spin-polarised): from 6 s (5 steps) to 26 s (9 steps) on 16 vCPUs (AMD EPYC), summing to 42 s.", "PBE+D3 single point with band energies (14 atoms, 9×9×9 k-mesh, bands at 68 k-points, spin-polarised): 13 s on 16 vCPUs (AMD EPYC).", "PBE+D3 single point with band energies (14 atoms, 9×9×9 k-mesh, bands at 2 k-points, spin-polarised): 10 s on 4 vCPUs (AMD EPYC).", "s-dftd3, D3 dispersion energies at several volumes (14 atoms): 1 s on 4 vCPUs (Intel Xeon).", "Together these used 56 vCPU-minutes."]}}